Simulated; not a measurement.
{"step": "Al(CH3CH(CH2)CH3)2(CH2CHCH2)* → Al(CH3CH(CH2)CH3)2* + CH2CHCH2*", "abbreviations": {"CH3CH(CH2)CH3": "isobutyl, C4H9"}, "face": "NiAl(100)", "about": "Part of a network of reactions for the thermal atomic layer deposition of NiAl on itself. The slab was cut from the crystal at rev-vdW-DF2's lattice (a = 2.881 Å), and is 8.6 Å thick, with its lowest 57% of atoms held and Al outermost. In rev-vdW-DF2 its surface energy is 26% above that of the lowest face that was tried, (110), at chemical potentials midway between those of the film's equilibria with its two neighbouring solids. In rev-vdW-DF2's tests of this slab with Cl, CO and an adatom, a finer k-mesh than the energies' moved an energy of adsorption by up to 0.02 eV (1.4%), a wider cell (where the site was the same) by 0.007 eV (0.4%), and more held layers by 0.03 eV (1.9%), where the percentages are of those energies' mean size.", "method": "Plane-wave PAW DFT in our DFT code. rev-vdW-DF2 made the structures and vibrations, from starts that learned potentials proposed, and r²SCAN+rVV10, optB88-vdW and RPBE are single points on those structures. optB88-vdW is close kin to rev-vdW-DF2, so their agreement shows little, and RPBE has no dispersion, so it binds large fragments too weakly. A star marks what is adsorbed. Each fragment is alone in its cell on a clean face, where a film that grows is crowded and rough. Energies are electronic, with no zero-point energy unless they say so. The slab is Al72Ni54, with its lowest 72 atoms held, in a cell of 1.49 nm² by 30 Å, with a dipole correction. Its k-mesh is 2×2 shifted for structures and 3×3 shifted for energies, which are extrapolated from a Gaussian smearing of 0.2 eV. Each energy had a search for lower electronic states. rev-vdW-DF2's also tested for a magnet, and the other methods have spin only where it found one. Wavenumbers are with the slab held still, so by the reduced mass the stretch of a bond to one of its atoms is too low, by up to about half where that atom is much the lighter. Reactants and products are each at their lowest found, and apart, from runs that aren't among those timed here. Free molecules and solids were relaxed in rev-vdW-DF2 too, in cells and meshes of their own, and each method has one cutoff for them and the slab. Atoms count as bonded within 1.22 times the sum of their covalent radii plus 0.1 Å, and hollows of different stacking aren't told apart.", "search": "The learned potential PET-MAD began 32 scans, and refined the lowest, which it also tried at 24 other places. Another learned potential climbed from 32 copies of the lowest tops. DFT tried 3 of the lowest paths, and a lower one may exist. Moves between sites and conformers are taken to be faster than the step. One calculator jumped between all these structures, which is the likely cause of any warning on its trajectory's energy.", "known_errors": ["Against 15 barriers of small molecules on Ru, Rh, Ir and NiAl, derived from measurements (three are those of functionals that match molecular beams, one of them RPBE), the mean absolute error was 0.41 eV (46% of the mean size) in rev-vdW-DF2, 0.50 (55%) in r²SCAN+rVV10, 0.35 (39%) in optB88-vdW and 0.16 (18%) in RPBE. On average rev-vdW-DF2 put the 7 from the gas 0.56 eV (77%) too low, the 5 splittings on the surface 0.29 eV (31%) too low and the 3 recombinations 0.28 eV (22%) too high. In rev-vdW-DF2, 29 differences between them of over 0.2 eV (0.87 on average) were 58% off, and 86% had the right sign. So rev-vdW-DF2 missed our pass mark (0.2 eV and 25%, with differences under 50% off and 85% right in sign). RPBE met it. Trends between faces are barely tested. No measured case had a halogen, a precursor or a large ligand, or was on Mo or a silicide.", "In all 26 whole reactions that were checked against tabulated enthalpies (of metal halides, carbonyls and RuO₄), all four methods put the way from the gaseous precursor to the film too far uphill, by a mean 1.6 to 1.9 eV a molecule (47% to 57% of the mean size). Their spread doesn't show this error, and how it's shared among the steps is unknown.", "A random 162 steps were searched again on PET-MAD alone, about three times as hard and from another seed. In rev-vdW-DF2 its top was over 0.1 eV lower (about 14% of a typical barrier) in 24, and that much higher in 11. Only 10 of the lower ones were converged saddles that lead to the products, and those were at most 0.5 eV lower.", "As a test of the program alone, VASP made r²SCAN+rVV10 single points on the same structures for 1099 steps of smaller fragments without spin. Its barriers differed from our DFT code's by a mean 0.004 eV (0.6% of their mean size), and by at most 0.03."], "outcome": "The top is a saddle that was converged on DFT's forces, with a negative curvature along its mode. DFT relaxations from its two sides gave the structures before and after it. Those could stop at 0.05 eV/Å, so either may be a shelf and no true minimum.", "top_above_the_free_molecule_eV": {"rev-vdW-DF2": -2.79, "r²SCAN+rVV10": -2.91, "optB88-vdW": -2.92, "RPBE": -1.17, "range": "1.75 eV, 72% of their mean size (0.13 eV without RPBE)", "signs": "agree"}, "reaction_energy_eV": {"rev-vdW-DF2": -0.55, "r²SCAN+rVV10": -0.48, "optB88-vdW": -0.51, "RPBE": -0.85, "range": "0.37 eV, 62% of their mean size (0.07 eV without RPBE)", "signs": "agree"}, "in_rev-vdW-DF2": {"apart": {"Al(CH3CH(CH2)CH3)2(CH2CHCH2)*": "Al to 2 Al; C to 1 Al (×3)", "Al(CH3CH(CH2)CH3)2*": "Al to 4 Al; C to 1 Al", "CH2CHCH2*": "C to 1 Al (×3)"}, "along_the_path": {"before": {"eV_against_the_top_on_the_structures_mesh": -0.04, "parting_Al1–C31_Å": 2.46, "bonded": "Al to 2 Al; C to 1 Al (×3)"}, "top": {"eV_against_the_top_on_the_structures_mesh": 0.0, "parting_Al1–C31_Å": 2.94, "bonded": "Al to 3 Al; C to 1 Al (×3)"}, "after": {"eV_against_the_top_on_the_structures_mesh": -0.19, "parting_Al1–C31_Å": 4.21, "bonded": "Al to 2 Al; C to 1 Al (×3)"}}, "at_the_top": {"bonds_to_the_slab_Å": {"Al1–Al(s)": [2.71, 3.0, 3.11], "C28–Al(s)": [2.03], "C31–Al(s)": [2.08], "C33–Al(s)": [2.04]}, "own_bonds_Å": {"Al1–C2": 2.02, "C2–C5": 1.54, "C5–C7": 1.53, "C5–C11": 1.53, "Al1–C15": 2.0, "C15–C18": 1.54, "C18–C20": 1.53, "C18–C24": 1.53, "C28–C31": 1.54, "C31–C33": 1.55}, "bader_charge_e": -2.04, "bader_charges_e": {"Al1": 1.49, "C2": -0.66, "C5": 0.08, "C7": 0.02, "C11": 0.02, "C15": -0.66, "C18": 0.08, "C20": 0.02, "C24": 0.01, "C28": -0.64, "C31": -0.59, "C33": -0.64}, "work_function_eV": {"clean": 4.24, "with_it": 4.05}, "largest_move_of_a_slab_atom_Å": 0.18, "wavenumbers_cm-1": "39i 32 42 49 51 62 66 79 105 119 131 138 161 180 221 226 236 238 262 275 309 339 370 378 382 396 408 415 460 509 555 575 591 605 633 651 796 800 811 893 898 924 927 935 936 957 968 985 1007 1012 1021 1034 1059 1112 1131 1137 1141 1144 1150 1176 1186 1194 1288 1293 1295 1300 1340 1344 1346 1357 1362 1367 1372 1385 1423 1428 1435 1436 1445 1447 1448 1452 2644 2767 2804 2876 2881 2884 2895 2901 2915 2919 2921 2931 2932 2935 2940 2961 2979 2981 2989 2989 2990 2995 3012", "structure_Å": "Al1 0.00 0.00 2.31; C2 1.95 0.17 2.79; H3 2.31 1.20 2.62; H4 2.52 -0.46 2.05; C5 2.41 -0.29 4.19; H6 1.91 -1.24 4.44; C7 2.00 0.75 5.24; H8 0.91 0.94 5.23; H9 2.51 1.71 5.04; H10 2.28 0.43 6.25; C11 3.92 -0.52 4.23; H12 4.23 -1.29 3.51; H13 4.46 0.41 3.98; H14 4.25 -0.84 5.23; C15 -1.43 -0.20 3.69; H16 -1.91 -1.19 3.52; H17 -1.00 -0.25 4.71; C18 -2.49 0.91 3.62; H19 -2.84 0.98 2.57; C20 -3.72 0.58 4.48; H21 -3.44 0.49 5.54; H22 -4.49 1.37 4.39; H23 -4.18 -0.37 4.17; C24 -1.90 2.27 4.00; H25 -2.65 3.07 3.91; H26 -1.05 2.54 3.34; H27 -1.53 2.25 5.03; C28 -0.74 -3.74 1.99; H29 -0.59 -4.65 2.60; H30 -1.56 -3.18 2.48; C31 0.54 -2.87 1.98; H32 0.53 -2.21 2.87; C33 1.87 -3.68 2.02; H34 2.66 -3.05 2.46; H35 1.76 -4.56 2.68; Al(s) -1.41 -0.08 0.00; Al(s) 0.49 1.89 0.04; Al(s) 0.54 -2.07 0.05; Al(s) -1.39 -4.16 0.12; Al(s) 2.52 -4.16 0.15"}}, "notes": ["Whatever has over nine atoms other than H is in a wider cell than the rest. Each energy is taken against its own cell's clean slab.", "No barrier was sought between the gas and its adsorbed state.", "In RPBE the top lies below the reactants or the products, so the barrier is only the rise to the higher of those."], "run_times": ["a search for a fragment's poses with the learned potential PET-MAD (161 atoms): 2,016 s on 16 vCPUs (AMD EPYC).", "a search for a step's saddles with the learned potential PET-MAD (161 atoms): 1,516 s on 16 vCPUs (AMD EPYC).", "rev-vdW-DF2 search for a saddle and its ends in our DFT code, with the learned potential PET-MAD choosing the steps, 2 runs (161 atoms): 835 to 3,930 s each on 16 vCPUs (AMD EPYC, Intel Xeon).", "rev-vdW-DF2 relaxation of a slab in our DFT code (126 atoms): 69 s on 16 vCPUs (Intel Xeon).", "rev-vdW-DF2 single point on a slab in our DFT code, with a search for lower electronic states, 3 runs (126 to 161 atoms): 56 to 1,028 s each on 16 vCPUs (AMD EPYC, Intel Xeon).", "r²SCAN+rVV10 single point on a slab in our DFT code, with a search for lower electronic states, 2 runs (126 to 161 atoms): 351 to 367 s each on 16 vCPUs (AMD EPYC).", "optB88-vdW single point on a slab in our DFT code, with a search for lower electronic states, 2 runs (126 to 161 atoms): 197 to 435 s each on 16 vCPUs (Intel Xeon).", "RPBE single point on a slab in our DFT code, with a search for lower electronic states, 2 runs (126 to 161 atoms): 76 to 111 s each on 16 vCPUs (AMD EPYC, Intel Xeon).", "searches for saddles and their ends with a learned potential, and not DFT (161 atoms): 18 s on one shared H100.", "rev-vdW-DF2 force constants of an adsorbate by finite differences in our DFT code, 6 runs (161 atoms): 884 to 2,843 s each on 16 vCPUs (AMD EPYC, Intel Xeon)."]}